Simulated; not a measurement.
{"reaction": "GeMe3(OSiMe3) → GeMe3 + OSiMe3", "what": "Loss of OSiMe3 from trimethyl(trimethylsiloxy)germane as a radical, in the gas", "ligands": {"Me": "methyl", "OSiMe3": "trimethylsiloxo"}, "about": "Each species is calculated as one uncharged molecule in vacuum, in its lowest form found, whatever its form in a real solid, liquid or vapour. Molecules are chosen to fill series, and some have never been made.", "series": ["Loss of OSiMe3 from MMe3(OSiMe3) as a radical, in the gas", "Loss of X from GeMe3X as a radical, in the gas", "Loss of OSiMe3 from Ge(OSiMe3)Z3 as a radical, in the gas"], "method": {"program": "The DFT code, in Gaussian basis sets, with all electrons and scalar relativity (X2C).", "structures": "Shapes, conformers and spins were searched with the learned potential OrbMol-v2. The lowest few of each spin were then relaxed in PBE0-D3(BJ), which also gave the harmonic vibrations. That used x2c-TZVPPall on C and H, and the energies' basis on other atoms.", "energies": "Single points on those structures, each with a search for lower electronic states, in x2c-TZVPPall (quadruple zeta from K on) with added diffuse functions, and with no counterpoise correction. Open shells are unrestricted, and so is a singlet where that lowers it. Each species has the spin that is lowest in ωB97M-V, which is the main method. ωB97M(2) is a double hybrid.", "CCSD(T)": "On restricted Hartree–Fock orbitals, in x2c-TZVPPall, plus MP2's change on going to x2c-QZVPPall with added diffuse functions. Hf to Hg instead have cc-pwCVTZ-PP and cc-pwCVQZ-PP, with core potentials. The valence is correlated, with any shells just under it, and the rest is frozen. It isn't extrapolated to a complete basis.", "thermal_terms": "An ideal gas at 1 bar, of rigid rotors with PBE0-D3(BJ)'s unscaled harmonic vibrations. The entropy of modes under about 100 cm⁻¹ is damped by Grimme's formula. Only one conformer counts, so entropies and free energies of floppy molecules are rough. All the methods share these terms, and the spin–orbit shift.", "charges_and_bond_orders": "Intrinsic charges and spin populations come from the DFT code's own form of intrinsic atomic orbitals, and bond orders are Wiberg–Mayer indices in similar orbitals.", "spin_orbit_coupling": "Only degenerate radicals' first-order lowering is counted, from their PBE0 orbitals, or for a free atom from the DFT code's built-in PBE atom."}, "check_against_measurements": "This reaction counts as unchecked, as the check had too few cases like it. On 36 measured main-group bond enthalpies (nearly all to H, halogens or alkyls, and none of them to Ga or In), ωB97M-V is off by a mean of 10 kJ/mol (3.1%), and passes the marks that were set beforehand.", "check_of_the_search": "Of 139 random reactions that were searched again, with 2.5 times the effort and other random starts, 0 of 263 species and 2 of 32 saddles came out over 4 kJ/mol lower. The largest fall in a barrier was 41 kJ/mol (13%). The reaction enthalpies moved by a mean of 0.1 kJ/mol (0.04%). That leaves out 1 whose repeat hadn't ended.", "products_less_reactants": {"enthalpy_at_298_K_kJ_per_mol": {"ωB97M-V": 462.7, "PBE0-D3(BJ)": 446.9, "r²SCAN-D4": 439.6, "ωB97M(2)": 473.3, "CCSD(T)": 476.3}, "agreement": "The 5 values agree on its sign. They span 37 kJ/mol, or 8% of ωB97M-V's.", "its_parts_kJ_per_mol": {"ωB97M-V electronic energy": 473.1, "spin–orbit shift": -0.7, "PBE0-D3(BJ) zero-point energy": -11.1, "heating to 298 K": 1.6}, "PBE0-D3(BJ)_entropy_at_298_K_J_per_mol_K": 183, "ωB97M-V_Gibbs_energy_at_1_bar_kJ_per_mol": {"298 K": 408, "500 K": 369, "700 K": 330}, "D3(BJ)_dispersion's_part_of_PBE0's_value_kJ_per_mol": 17.1}, "the_broken_bond_in_PBE0-D3(BJ)": {"ligand": "OSiMe3", "distances_Å": {"Ge–O": 1.781}, "bond_order": 0.75, "relaxed_force_constant_N_per_m": 356, "ligand's_intrinsic_charge_e": -0.46, "ligand's_Bader_charge_e": -0.69, "electronic_energy_to_part_the_unrelaxed_fragments_kJ_per_mol": 464, "their_relaxation_afterwards_kJ_per_mol": {"the rest": -2, "the ligand": -5}}, "ceilings_on_the_rate": {"method": "A rough ceiling, as no path was searched: the equilibrium constant, times the rate at which the two products would rejoin if every collision of hard spheres 5 Å across did so, and at most kT/h. A barrier to rejoining, a change of spin or the need to line up makes the real rate lower, perhaps by powers of ten. It's the forward rate alone, in the high-pressure limit, so a small molecule at a reactor's pressure can be far slower, and a surface far faster. The rates aren't checked against measurements, and an error of 10 kJ/mol changes one 8-fold at 300 °C. The methods share their entropies, whose error can be tenfold too, and isn't in the spread.", "200 °C": {"log10_of_the_rate_per_s": {"ωB97M-V": -31.6, "PBE0-D3(BJ)": -29.8, "r²SCAN-D4": -29.0, "ωB97M(2)": -32.7, "CCSD(T)": -33.1}, "spread_across_methods_in_powers_of_ten": 4.1, "in_ωB97M-V": {"set_by": "the products' parting", "ΔH_kJ_per_mol": 461, "log10_of_the_prefactor_of_exp(−ΔH/RT)_per_s": 19.3}}, "300 °C": {"log10_of_the_rate_per_s": {"ωB97M-V": -22.6, "PBE0-D3(BJ)": -21.2, "r²SCAN-D4": -20.5, "ωB97M(2)": -23.6, "CCSD(T)": -23.9}, "spread_across_methods_in_powers_of_ten": 3.3, "in_ωB97M-V": {"set_by": "the products' parting", "ΔH_kJ_per_mol": 460, "log10_of_the_prefactor_of_exp(−ΔH/RT)_per_s": 19.3}}, "400 °C": {"log10_of_the_rate_per_s": {"ωB97M-V": -16.4, "PBE0-D3(BJ)": -15.1, "r²SCAN-D4": -14.6, "ωB97M(2)": -17.2, "CCSD(T)": -17.4}, "spread_across_methods_in_powers_of_ten": 2.8, "in_ωB97M-V": {"set_by": "the products' parting", "ΔH_kJ_per_mol": 459, "log10_of_the_prefactor_of_exp(−ΔH/RT)_per_s": 19.2}}}, "species": [{"species": "GeMe3(OSiMe3)", "name": "trimethyl(trimethylsiloxy)germane", "formula": "C6H18GeOSi", "spin": "singlet", "starts_relaxed": {"by the learned potential": 32, "by DFT, until clearly higher": 3}, "in_PBE0-D3(BJ)": {"bonds_to_the_centre": [{"ligand": "Me", "count": 3, "distances_Å": {"Ge–C": 1.943}, "bond_order": 0.89, "relaxed_force_constant_N_per_m": 262, "ligand's_intrinsic_charge_e": -0.25}, {"ligand": "OSiMe3", "count": 1, "distances_Å": {"Ge–O": 1.781}, "bond_order": 0.75, "relaxed_force_constant_N_per_m": 356, "ligand's_intrinsic_charge_e": -0.46}], "angles_degrees": {"C–Ge–C": [112], "C–Ge–O": [105, 107, 108]}, "centre's_charge_e": {"intrinsic": 1.22, "Bader": 1.85}, "dipole_moment_D": 1.36, "highest_filled_level_eV": -7.5, "orbital_gap_eV": 7.16, "zero_point_energy_kJ_per_mol": 591.6, "entropy_at_298_K_J_per_mol_K": 538, "strongest_harmonic_infrared_bands_[cm⁻¹,km/mol]": [[767, 70], [833, 189], [856, 249], [999, 516], [1270, 134]], "atoms_Å": "Ge 0.000 0.000 0.000; C -1.908 -0.204 -0.303; H -2.158 0.127 -1.311; H -2.474 0.392 0.413; H -2.201 -1.250 -0.196; C 1.052 -1.007 -1.278; H 0.801 -0.689 -2.290; H 2.114 -0.831 -1.110; H 0.853 -2.076 -1.185; C 0.484 -0.406 1.840; H 1.544 -0.209 2.003; H 0.287 -1.456 2.060; H -0.096 0.206 2.532; C 1.602 3.258 1.786; Si 0.263 3.117 0.485; C -1.412 3.231 1.320; C 0.444 4.493 -0.762; O 0.409 1.703 -0.327; H 1.504 2.478 2.545; H 2.592 3.163 1.333; H 1.557 4.225 2.294; H -1.525 4.186 1.838; H -2.221 3.149 0.590; H -1.546 2.439 2.062; H 1.411 4.432 -1.266; H -0.336 4.431 -1.524; H 0.373 5.474 -0.284"}}, {"species": "GeMe3", "name": "trimethylgermanium", "formula": "C3H9Ge", "spin": "doublet", "⟨S²⟩_in_ωB97M-V": 0.751, "starts_relaxed": {"by the learned potential": 16, "by DFT, until clearly higher": 1}, "in_PBE0-D3(BJ)": {"bonds_to_the_centre": [{"ligand": "Me", "count": 3, "distances_Å": {"Ge–C": 1.962}, "bond_order": 0.94, "relaxed_force_constant_N_per_m": 238, "ligand's_intrinsic_charge_e": -0.24}], "angles_degrees": {"C–Ge–C": [110]}, "centre's_charge_e": {"intrinsic": 0.71, "Bader": 1.12}, "centre's_intrinsic_spin_population": 0.85, "dipole_moment_D": 0.63, "highest_filled_level_eV": -5.24, "orbital_gap_eV": 3.33, "zero_point_energy_kJ_per_mol": 285.1, "entropy_at_298_K_J_per_mol_K": 354, "strongest_harmonic_infrared_bands_[cm⁻¹,km/mol]": [[592, 64], [840, 120], [3043, 33], [3132, 24], [3158, 20]], "atoms_Å": "Ge 0.000 0.000 0.000; C 1.305 0.403 -1.408; H 0.815 0.469 -2.379; H 1.784 1.363 -1.193; H 2.074 -0.368 -1.454; C -1.364 1.409 0.058; H -0.885 2.368 0.274; H -2.096 1.201 0.838; H -1.881 1.484 -0.898; C 0.912 -0.106 1.733; H 1.391 0.853 1.950; H 1.676 -0.882 1.718; H 0.201 -0.328 2.529"}}, {"species": "OSiMe3", "name": "trimethylsiloxyl radical", "formula": "C3H9OSi", "smiles": "C[Si](C)(C)[O]", "spin": "doublet", "⟨S²⟩_in_ωB97M-V": 0.754}], "run_times": ["search over shapes, conformers and spins, with the learned potential OrbMol-v2, 3 runs (13 to 27 atoms): 21 to 363 s each on 4 vCPUs (AMD EPYC).", "PBE0-D3(BJ) relaxations and vibrations, in the DFT code (27 atoms): 317 s on 16 vCPUs (AMD EPYC).", "single points in four functionals, with PBE0's charges and bond orders, in the DFT code (27 atoms): 110 s on 16 vCPUs (AMD EPYC).", "PBE0-D3(BJ) relaxations and vibrations, in the DFT code, 2 runs (13 to 14 atoms): 65 to 67 s each on 4 vCPUs (AMD EPYC).", "single points in four functionals, with PBE0's charges and bond orders, in the DFT code, 2 runs (13 to 14 atoms): 63 to 90 s each on 4 vCPUs (AMD EPYC).", "CCSD(T) in a triple-zeta basis, and MP2 in a quadruple-zeta one, in the DFT code (27 atoms): 33 s on one H200.", "CCSD(T) in a triple-zeta basis, and MP2 in a quadruple-zeta one, in the DFT code, 2 runs (13 to 14 atoms): 96 to 172 s each on 16 vCPUs (AMD EPYC).", "PBE0-D3(BJ) single points of the two unrelaxed fragments, in the DFT code (14 atoms): 11 s on 8 vCPUs (AMD EPYC)."]}